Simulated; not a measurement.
{"material": "ZrO2 with Be on 3.12% of the cation sites and compensating vacancies on 1.56% of the O sites, as a (111) film at +2% biaxial strain", "wanted": "its permittivity, stiffness and piezoelectric constants", "series": ["ZrO2 with 1 X on cation sites and 1 anion vacancy, in a cell of 32 formula units, as a (111) film at +2% strain: the element X changes", "Fluorite oxides with 1 Be on cation sites and 1 anion vacancy, in a cell of 32 formula units, as a (111) film at +2% strain: the host changes", "ZrO2 with 1 Be on cation sites and 1 anion vacancy, in a cell of 32 formula units, as a (111) film: the strain changes"], "method": "Plane-wave PAW DFT in our DFT code, at 0 K, in a neutral periodic cell of 32 formula units, Zr31BeO63, with a smooth cutoff centred at 570 eV (510 in HSE06). Structures were searched with the learned potential PET-MAD, and relaxed on the forces of r²SCAN+rVV10. The cations are in one fixed quasi-random arrangement. Vacancies and guest anions are on the lowest sites that a search of each stress-free phase found. The search for the tetragonal phase leans against forms in which Hf and Zr lose their eighth bond, so such a form can lie lower. The film is a bulk cell with no surfaces, whose plane is held at this strain from the same composition's stress-free polar phase (positive is tensile). It can stretch and shear out of that plane. The other phases are clamped to that plane, each in the lowest of the orientations that fit it best. One that wasn't found may last in an orientation that fits less well. Values in r²SCAN, PBEsol and LDA are each relaxed again in that functional, on its own lattice. Gaps are between the last filled and the first empty level on four k-points that include Γ, after a search for lower electronic states, and HSE06's are on the r²SCAN+rVV10 structures. Optical permittivities and Born charges are by perturbation theory, on k-points that our DFT code refines. The ions' harmonic response, the stiffness and the Berry phases are by finite differences on the k-point (¼, ¼, ¼).", "definitions": "Permittivities are relative and at fixed strain, stiffnesses are at fixed field, and piezoelectric constants are the proper ones. All are those of one domain, with no part from moving walls, hopping defects or a change of phase. Axes 1, 2 and 3 are x, y and z, which lie along or near each cell's a, b and c. In the polar phase a is the long axis, and c points along the polarisation as counted from the fluorite structure. The tetragonal phase has a cell like the fluorite's, and its fourfold axis is that of its largest shift, which is usually a. d33f is along the normal of the film, with the plane across it clamped. A mean is a third of the trace. Stiffnesses are the slopes of the stress in the strained state, and C13 is that of σ3. The effective polar frequency is that at which one vibration with all the Born charges' strength would give the ions' part of the permittivity. The shifts are means along axis 3, for a field or a strain along it, and linearity is tested only there. Coordinations are Hoppe's effective ones.", "known_errors": ["Mean errors of r²SCAN+rVV10 against measurements at room temperature, with marks that were set beforehand: monoclinic and polar fluorites' static permittivity, 17% on 4 values (mark 25%); bulk yttria-stabilised zirconia's static permittivity, 21% on 4 values (mark 20%) and 44% on 1 change with doping, which misses; doped tetragonal and cubic films' static permittivity, 41% on 6 values (mark 25%), which misses; yttria-stabilised zirconia's optical permittivity, 9% on 1 value (mark 10%).", "For HfO2 and its alloys alone, the sizes were off by these amounts: static permittivity −31 to +145% (8 values).", "For ZrO2 and its alloys alone, the sizes were off by these amounts: static permittivity −11 to +27% (6 values); optical permittivity +9% (1 value).", "Laboratories differ by up to about half on these permittivities. Stiffnesses, piezoelectric constants, strained films and uncompensated vacancies weren't checked against measurements.", "Against denser k-meshes, in one or two doped cells, the semilocal permittivities, stiffnesses and e33 moved by 0.2% at most, and the shears' e by under 2%, but the one k-point splits tetragonal HfO2's two equal principal values by up to 6%.", "In 16 polar cells VASP, along our DFT code's patterns of shifts, differed on average by 2.9% in the ions' part of ε33, 3.7% in e33 and 0.6% in C33.", "In 3 doped hafnias, the standard deviation between two or three quasi-random arrangements was 0 to 2% in the monoclinic phase's mean static permittivity, 1 to 5% in the polar one's, 18 to 39% in the tetragonal one's and 7 to 43% in e33.", "In 5 doped zirconias, the standard deviation between two or three quasi-random arrangements was 0 to 1% in the monoclinic phase's mean static permittivity, 1 to 10% in the polar one's, 2 to 7% in the tetragonal one's and 3 to 32% in e33."], "doubts": ["Some of these results are doubtful; see the notes after them."], "phases": {"polar orthorhombic (Pca2₁)": {"mean_static_permittivity": {"r²SCAN+rVV10": 28.5, "r²SCAN": 29.8, "PBEsol": 30.1, "LDA": 28.4}, "static_permittivity_normal_to_the_film": {"r²SCAN+rVV10": 30.0, "r²SCAN": 31.6, "PBEsol": 31.7, "LDA": 30.5}, "static_permittivity_11_22_33": {"r²SCAN+rVV10": [21.8, 29.5, 34.3], "r²SCAN": [22.0, 31.1, 36.4], "PBEsol": [23.1, 31.5, 35.7], "LDA": [22.0, 29.1, 34.0]}, "mean_optical_permittivity": {"r²SCAN+rVV10": 4.94, "r²SCAN": 4.91, "PBEsol": 5.38, "LDA": 5.37}, "e33_C_per_m2": {"r²SCAN+rVV10": -2.01, "r²SCAN": -1.89, "PBEsol": -1.93, "LDA": -2.16}, "e31_C_per_m2": {"r²SCAN+rVV10": -2.3, "r²SCAN": -2.7, "PBEsol": -2.11, "LDA": -1.46}, "e32_C_per_m2": {"r²SCAN+rVV10": -2.15, "r²SCAN": -2.22, "PBEsol": -2.07, "LDA": -2.0}, "e15_C_per_m2": {"r²SCAN+rVV10": -0.13, "r²SCAN": -0.17, "PBEsol": -0.11, "LDA": 0.02}, "e24_C_per_m2": {"r²SCAN+rVV10": 0.77, "r²SCAN": 0.8, "PBEsol": 0.83, "LDA": 0.86}, "d33f_pm_per_V": {"r²SCAN+rVV10": 1.17, "r²SCAN": 1.8, "PBEsol": 1.7, "LDA": 2.1}, "C11_C22_C33_GPa": {"r²SCAN+rVV10": [276, 352, 353], "r²SCAN": [245, 347, 354], "PBEsol": [271, 339, 342], "LDA": [316, 359, 355]}, "C23_C13_C12_GPa": {"r²SCAN+rVV10": [107, 78, 98], "r²SCAN": [106, 67, 84], "PBEsol": [105, 81, 98], "LDA": [113, 102, 120]}, "C44_C55_C66_GPa": {"r²SCAN+rVV10": [73, 47, 84], "r²SCAN": [70, 37, 75], "PBEsol": [67, 43, 78], "LDA": [71, 51, 89]}, "gap_eV": {"r²SCAN+rVV10": 4.16, "r²SCAN": 4.22, "PBEsol": 3.7, "LDA": 3.67, "HSE06": 5.3}, "lattice_constants_A": {"r²SCAN+rVV10": [5.314, 5.12, 5.098], "r²SCAN": [5.329, 5.132, 5.111], "PBEsol": [5.297, 5.111, 5.086], "LDA": [5.251, 5.075, 5.047]}, "what_explains_them_in_r²SCAN+rVV10": {"angles_deg": [91.5, 91.5, 91.3], "volume_per_cation_site_A3": 34.64, "density_g_per_cm3": 5.759, "by_element": {"Be": {"coordination": 3.0, "bond_A": 1.56, "bader_charge_e": 1.76, "mean_born_charge_e": 1.97, "shift_against_O_pm_per_MV_per_cm": -0.03, "shift_against_O_pm_per_percent_of_strain": -0.2}, "Zr": {"coordination": 6.5, "bond_A": 2.144, "bader_charge_e": 2.69, "mean_born_charge_e": 5.35, "shift_against_O_pm_per_MV_per_cm": 1.31}, "O": {"coordination": 3.2, "bond_A": 2.119, "bader_charge_e": -1.35, "mean_born_charge_e": -2.66}}, "mean_stress_in_the_plane_GPa": 4.6, "anions'_mean_polar_shift_A": 0.221, "vacancies'_and_guest_anions'_sites": [{"what": "anion vacancy", "bonded_sites": ["Be", "Zr", "Zr", "Zr"], "nearest_dopant_A": 2.2}], "effective_polar_frequency_per_cm": 277, "ions'_part_of_the_permittivity_33": {"linear": 29.3, "between fields of ±1 MV/cm": 29.6}, "with_the_ions_clamped": {"e33_C_per_m2": 0.57, "C33_GPa": 418}, "ions'_part_of_e33_C_per_m2": {"linear": -2.58, "between strains of ±0.5%": -2.58}}}, "tetragonal (P4₂/nmc)": {"orientation": "It has its fourfold axis at about 55° to the film's normal.", "mean_static_permittivity": {"r²SCAN+rVV10": 32.7, "r²SCAN": 34.1, "PBEsol": 34.1, "LDA": 32.3}, "static_permittivity_normal_to_the_film": {"r²SCAN+rVV10": 25.8, "r²SCAN": 26.3, "PBEsol": 26.9, "LDA": 25.3}, "static_permittivity's_principal_values": {"r²SCAN+rVV10": [20.2, 30.8, 47.2], "r²SCAN": [20.5, 31.0, 50.7], "PBEsol": [21.6, 32.0, 48.9], "LDA": [20.9, 30.3, 45.8]}, "mean_optical_permittivity": {"r²SCAN+rVV10": 4.96, "r²SCAN": 4.93, "PBEsol": 5.4, "LDA": 5.4}, "gap_eV": {"r²SCAN+rVV10": 4.4, "r²SCAN": 4.43, "PBEsol": 3.92, "LDA": 3.9, "HSE06": 5.55}, "lattice_constants_A": {"r²SCAN+rVV10": [5.234, 5.112, 5.11], "r²SCAN": [5.252, 5.124, 5.12], "PBEsol": [5.214, 5.102, 5.099], "LDA": [5.163, 5.066, 5.064]}, "share_of_Hf_and_Zr_with_eight_bonds_of_those_that_vacancies_allow": {"r²SCAN+rVV10": 0.33, "r²SCAN": 0.33, "PBEsol": 0.33, "LDA": 0.44}, "what_explains_them_in_r²SCAN+rVV10": {"angles_deg": [91.5, 92.3, 92.3], "volume_per_cation_site_A3": 34.11, "density_g_per_cm3": 5.849, "by_element": {"Be": {"coordination": 3.8, "bond_A": 1.66, "bader_charge_e": 1.77, "mean_born_charge_e": 2.05, "shift_against_O_pm_per_MV_per_cm": 0.19}, "Zr": {"coordination": 6.4, "bond_A": 2.145, "bader_charge_e": 2.69, "mean_born_charge_e": 5.34, "shift_against_O_pm_per_MV_per_cm": 1.43}, "O": {"coordination": 3.2, "bond_A": 2.12, "bader_charge_e": -1.35, "mean_born_charge_e": -2.66}}, "mean_stress_in_the_plane_GPa": 3.0, "anions'_mean_tetragonal_shift_along_a_b_c_A": [0.3, 0.04, 0.03], "vacancies'_and_guest_anions'_sites": [{"what": "anion vacancy", "bonded_sites": ["Be", "Zr", "Zr", "Zr"], "nearest_dopant_A": 2.1}], "effective_polar_frequency_per_cm": 256, "ions'_part_of_the_permittivity_33": {"linear": 33.9, "between fields of ±1 MV/cm": 34.1}}}, "monoclinic (P2₁/c)": {"orientation": "It has its long axis (when stress-free) at about 55° to the film's normal, its twofold axis at about 55° to the film's normal and the normal within its obtuse angle.", "mean_static_permittivity": {"r²SCAN+rVV10": 21.1, "r²SCAN": 21.7, "PBEsol": 22.1, "LDA": 20.7}, "static_permittivity_normal_to_the_film": {"r²SCAN+rVV10": 21.3, "r²SCAN": 21.7, "PBEsol": 22.0, "LDA": 20.7}, "static_permittivity's_principal_values": {"r²SCAN+rVV10": [18.7, 21.9, 22.8], "r²SCAN": [19.0, 22.4, 23.6], "PBEsol": [19.1, 23.1, 24.0], "LDA": [18.1, 21.6, 22.3]}, "mean_optical_permittivity": {"r²SCAN+rVV10": 4.96, "r²SCAN": 4.93, "PBEsol": 5.39, "LDA": 5.38}, "gap_eV": {"r²SCAN+rVV10": 3.96, "r²SCAN": 4.03, "PBEsol": 3.59, "HSE06": 5.11}, "lattice_constants_A": {"r²SCAN+rVV10": [5.139, 4.965, 5.341], "r²SCAN": [5.158, 4.976, 5.353], "PBEsol": [5.125, 4.951, 5.334], "LDA": [5.077, 4.916, 5.298]}, "what_explains_them_in_r²SCAN+rVV10": {"angles_deg": [90.4, 90.8, 95.2], "volume_per_cation_site_A3": 33.93, "density_g_per_cm3": 5.881, "by_element": {"Be": {"coordination": 3.0, "bond_A": 1.562, "bader_charge_e": 1.76, "mean_born_charge_e": 2.0, "shift_against_O_pm_per_MV_per_cm": 0.58}, "Zr": {"coordination": 6.6, "bond_A": 2.14, "bader_charge_e": 2.68, "mean_born_charge_e": 5.28, "shift_against_O_pm_per_MV_per_cm": 0.58}, "O": {"coordination": 3.2, "bond_A": 2.108, "bader_charge_e": -1.35, "mean_born_charge_e": -2.63}}, "mean_stress_in_the_plane_GPa": -0.8, "vacancies'_and_guest_anions'_sites": [{"what": "anion vacancy", "bonded_sites": ["Be", "Zr", "Zr"], "nearest_dopant_A": 2.0}], "effective_polar_frequency_per_cm": 337, "ions'_part_of_the_permittivity_33": {"linear": 17.0, "between fields of ±1 MV/cm": 17.0}}}}, "changes": {"from": "ZrO2 with Be on 3.12% of the cation sites and compensating vacancies on 1.56% of the O sites, as a (111) film at 0% biaxial strain", "the polar phase's static permittivity normal to the film": {"r²SCAN+rVV10": 2.8, "r²SCAN": 2.1, "PBEsol": -2.1, "LDA": -3.9, "methods_agree_on_the_sign": "no"}, "the polar phase's e33, in C/m²": {"methods_agree_on_the_sign": "yes"}, "the polar phase's d33 with its plane clamped, in pm/V": {"methods_agree_on_the_sign": "yes"}, "the tetragonal phase's static permittivity normal to the film, with its fourfold axis at about 55° to the film's normal": {"r²SCAN+rVV10": -11.3, "r²SCAN": -15.0, "PBEsol": -12.4, "LDA": -7.8, "methods_agree_on_the_sign": "yes"}}, "r²SCAN+rVV10_structure_of_the_polar_phase": {"cell_A": [[10.627, -0.119, -0.155], [-0.123, 10.239, -0.155], [-0.123, -0.119, 10.194]], "fractional_positions": {"Be": "0.9517 0.0918 0.9951", "Zr": "0.9876 0.9924 0.5026; 0.9890 0.7337 0.7315; 0.0157 0.7606 0.2443; 0.9848 0.4837 0.0064; 0.9886 0.4870 0.4955; 0.0116 0.2549 0.7489; 0.0159 0.2492 0.2454; 0.7720 0.9904 0.7582; 0.7717 0.9874 0.2446; 0.7402 0.7570 0.0019; 0.7397 0.7618 0.5011; 0.7657 0.4886 0.7570; 0.7666 0.4944 0.2491; 0.7303 0.2562 0.0021; 0.7395 0.2541 0.4991; 0.4815 0.9868 0.0006; 0.4916 0.9876 0.4988; 0.5168 0.7468 0.7430; 0.5169 0.7524 0.2499; 0.4856 0.4873 0.0053; 0.4890 0.4865 0.5002; 0.5164 0.2549 0.7455; 0.5150 0.2508 0.2487; 0.2715 0.0062 0.7410; 0.2667 0.9889 0.2515; 0.2409 0.7454 0.0093; 0.2381 0.7582 0.5076; 0.2616 0.4999 0.7560; 0.2653 0.4921 0.2557; 0.2359 0.2528 0.0024; 0.2368 0.2598 0.5011", "O": "0.8584 0.8411 0.8616; 0.8871 0.8676 0.6211; 0.8641 0.8632 0.3778; 0.8767 0.8422 0.1329; 0.9298 0.5833 0.8366; 0.8389 0.6148 0.6013; 0.9332 0.5964 0.3294; 0.8186 0.5852 0.0733; 0.8587 0.3509 0.8756; 0.8904 0.3648 0.6248; 0.8601 0.3622 0.3758; 0.8866 0.3551 0.1281; 0.9349 0.0960 0.8420; 0.8288 0.1030 0.5902; 0.9325 0.0964 0.3336; 0.8258 0.0968 0.0740; 0.6029 0.8833 0.8737; 0.6417 0.8924 0.6245; 0.6161 0.8880 0.3745; 0.6366 0.8932 0.1216; 0.6747 0.6462 0.8268; 0.5793 0.6528 0.5758; 0.6848 0.6533 0.3308; 0.5751 0.6514 0.0823; 0.6094 0.3885 0.8751; 0.6417 0.3916 0.6226; 0.6114 0.3870 0.3750; 0.6356 0.3889 0.1252; 0.6800 0.1517 0.8268; 0.5739 0.1566 0.5738; 0.6850 0.1523 0.3240; 0.5709 0.1525 0.0758; 0.3301 0.8789 0.8842; 0.3919 0.8637 0.6294; 0.3638 0.8560 0.3780; 0.3940 0.8548 0.1265; 0.4206 0.6083 0.8440; 0.3293 0.6023 0.5894; 0.4354 0.5918 0.3324; 0.3252 0.5907 0.0868; 0.3564 0.3657 0.8768; 0.3886 0.3625 0.6280; 0.3614 0.3582 0.3773; 0.3893 0.3564 0.1272; 0.4337 0.1007 0.8300; 0.3269 0.0972 0.5716; 0.4363 0.0895 0.3275; 0.3209 0.0947 0.0826; 0.1323 0.8877 0.6484; 0.1155 0.8911 0.3841; 0.1501 0.8734 0.1298; 0.1667 0.6675 0.8290; 0.0773 0.6519 0.5715; 0.1861 0.6523 0.3343; 0.0746 0.6448 0.0833; 0.1090 0.3905 0.8744; 0.1399 0.3947 0.6242; 0.1124 0.3862 0.3752; 0.1401 0.3866 0.1264; 0.1805 0.1558 0.8246; 0.0773 0.1561 0.5792; 0.1829 0.1533 0.3245; 0.0655 0.1559 0.0695"}}, "notes_on_the_results": {"doubts": ["In r²SCAN the polar cell lies 25% of the way from the pure phase to the tetragonal phase, so its piezoelectric constants can be far from an undistorted one's.", "In every method the tetragonal cell has distorted with the cell's own period, and only 33 to 44% of the Hf and Zr that could have eight bonds keep them. That can halve its permittivity."]}, "run_times": ["one phase's search with PET-MAD, and its r²SCAN+rVV10 relaxations in our DFT code, 6 runs (95 atoms): 402 to 1,443 s each on 8 vCPUs (AMD EPYC).", "one phase's r²SCAN+rVV10 relaxations in our DFT code as a clamped film, with starts and steps from PET-MAD, 3 runs (95 atoms): 170 to 425 s each on 8 vCPUs (AMD EPYC, Intel Xeon).", "r²SCAN+rVV10 relaxations and responses to fields and strains, for 3 phases, in our DFT code (95 atoms): 2,925 s on 16 vCPUs (Intel Xeon).", "the phases relaxed again in r²SCAN, in our DFT code, with steps from PET-MAD (95 atoms): 236 s on 8 vCPUs (Intel Xeon).", "r²SCAN relaxations and responses to fields and strains, for 3 phases, in our DFT code (95 atoms): 1,483 s on 16 vCPUs (AMD EPYC).", "the phases relaxed again in PBEsol, in our DFT code, with steps from PET-MAD (95 atoms): 101 s on 8 vCPUs (AMD EPYC).", "PBEsol relaxations and responses to fields and strains, for 3 phases, in our DFT code (95 atoms): 659 s on 16 vCPUs (AMD EPYC).", "the phases relaxed again in LDA, in our DFT code, with steps from PET-MAD (95 atoms): 129 s on 8 vCPUs (Intel Xeon).", "LDA relaxations and responses to fields and strains, for 3 phases, in our DFT code (95 atoms): 602 s on 16 vCPUs (AMD EPYC).", "HSE06 single points in our DFT code, with a search for lower electronic states (95 atoms): 27 s on one H100."]}